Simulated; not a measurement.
{"formula": "KAu2AsS4", "space_group": "I222", "property": "Bader charges", "method": {"name": "r²SCAN+rVV10, with Bader's analysis of the density", "program": "our DFT code", "known_error": "In our tests on over 100 crystals, our DFT code's and VASP's mean charges of an element differed by 0.01 e in the median, and by about 0.3 e at most, in perchlorates, where our DFT code's match a calculation with all the electrons."}, "notes": ["A Bader charge is not an oxidation state: in a salt it's usually smaller, and in an alloy it also counts how the atoms share the space.", "Our own script averages the atoms' charges, and gives any maximum of the density on a bond between two like atoms of a non-metal or metalloid to those atoms.", "The values leave out spin–orbit coupling."], "caution": "The crystal's structure or ground state is in some doubt; see the notes after the results.", "structure": {"cell": {"a": 6.229, "b": 7.889, "c": 8.194}, "sites": [["K", "2a", 0, 0, 0], ["Au", "4j", 0, 0.5, 0.1799], ["As", "2c", 0, 0, 0.5], ["S", "8k", 0.1949, 0.1664, 0.3418]], "relaxed_in": "r²SCAN+rVV10", "starting_structure": "a calculated one from the Alexandria database"}, "values": {"mean_charges_e": {"K": 0.85, "Au": 0.13, "As": 1.12, "S": -0.56}, "mean_basin_volumes_Å3": {"K": 22.1, "Au": 27.2, "As": 14.4, "S": 27.6}}, "ground_state": {"method": "r²SCAN+rVV10", "program": "our DFT code", "energy_above_hull_meV_per_atom": 50, "magnetic_order": "none"}, "notes_on_the_results": {"notes": ["The remaining notes are on the crystal's structure and ground state.", "At its size, the gap in r²SCAN+rVV10 is typically 20 to 40% too narrow, by our tests, and can be under half the real one."]}, "run_times": {"this_property": ["Our DFT code, r²SCAN+rVV10 single point with Bader charges (8 atoms, 192 k-points): 21 s on 4 vCPUs (Intel Xeon)."]}}